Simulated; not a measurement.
{"formula": "BiCuSnSe3", "space_group": "P2_1/m", "property": "refractive index and optical absorption", "method": {"name": "r²SCAN+rVV10 by independent particles, moved to HSE06's gap, without excitons, local fields, phonons or spin–orbit coupling", "program": "dft", "known_error": "In our tests on 54 crystals with direct gaps over 1.2 eV, it missed the refractive index measured below the gap by 3% on average, while Abbe numbers were about a quarter too high, and absorption near the edge was often only half the measured."}, "notes": ["If p, d or f levels of Bi form a band edge, spin–orbit coupling mixes them, which can brighten a weak or forbidden transition, though not one that parity forbids, and can shrink the spread between polarisations.", "The onsets share the error of HSE06's gap. In our tests on 56 compounds of Tl, Pb or Bi, HSE06 without spin–orbit coupling missed the measured gap by 0.5 eV on average, and was usually too wide.", "Coordinates of k are in the reciprocal axes of the conventional cell.", "The remaining notes are on the crystal's structure and ground state.", "The ground state's two gaps alone don't show whether spin–orbit coupling has inverted the bands.", "r²SCAN+rVV10 puts Cu's and Ag's filled d levels too high, so such a compound's gap is typically 0.6 to 1.1 eV too narrow, and can close.", "With spin–orbit coupling a gap in r²SCAN+rVV10 is usually too narrow, unless the bands are inverted, so it needn't be nearer the real one than the gap without."], "caution": "Some of these results are doubtful; see the notes after them.", "values": {"refractive_index_at_long_wavelengths": 4.31, "electronic_permittivity": 18.6, "refractive_index_at_589_nm": 5.3, "refractive_index_at_589_nm_by_polarisation": {"nearly perpendicular to the bc plane": 5.06, "at 7° from c": 4.9, "along b": 5.96}, "birefringence_at_long_wavelengths": 0.849, "birefringence_at_589_nm": 1.061, "abbe_number": null, "onset_of_direct_absorption_at_1_per_μm_eV": 1.33, "onset_above_band_gap_eV": 0.26, "onset_of_direct_absorption_at_10_per_μm_eV": 1.59, "direct_absorption_at_589_nm_per_μm": 59, "efficiency_of_an_ideal_solar_cell_0.5_μm_thick_by_direct_absorption_percent": 25.6}, "structure": {"cell": {"a": 8.346, "b": 4.06, "c": 9.086, "beta": 100.94}, "sites": [["Bi", "2e", 0.1676, 0.25, 0.1506], ["Cu", "2e", 0.57, 0.25, 0.5718], ["Sn", "2e", 0.6737, 0.25, 0.2706], ["Se", "2e", 0.0812, 0.25, 0.8291], ["Se", "2e", 0.2675, 0.25, 0.4839], ["Se", "2e", 0.5828, 0.25, 0.851]], "relaxed_in": "r²SCAN+rVV10", "starting_structure": "a calculated one from the Alexandria database"}, "ground_state": {"method": "r²SCAN+rVV10", "program": "dft", "energy_above_hull_meV_per_atom": 68, "magnetic_order": "none"}, "notes_on_the_results": {"notes": ["Every transition is moved up by 0.32 eV, which makes the least direct gap 1.19 eV, as in HSE06. The band gap in HSE06 is 1.07 eV, and without phonons nothing is absorbed between the two.", "The transition across r²SCAN+rVV10's least direct gap, at a point near k = (0.01, 0.07, −0.02), is weak: its Kane energy 2|p|²/m is 0.17 eV, as a mean over polarisations. The first transition at that point whose mean Kane energy is 1 eV or more lies 0.50 eV higher.", "Some polarisation reaches 1 per μm at 1.28 eV, and at 1.39 eV all of them do, a spread of 0.11 eV. The first polarisation lies along a and the last along c, 78° apart.", "Up to 8 eV, the mean ε₂, smoothed by 0.1 eV, has a peak of 29 at 2.3 eV.", "Light of 589 nm lies above the direct gap, so the index there is the real part of a complex one, which we haven't tested and which can change fast with the wavelength. The mean index doesn't rise from 656 nm to 486, where it is 5.80 and 4.25, so it has no Abbe number.", "Sunlight (AM1.5G) offers 44.9 mA/cm² above the band gap of 1.07 eV, of which a film 500 nm thick on a mirror, with no reflection at its front, absorbs 36.0 by direct transitions. With only the radiative loss of a perfect absorber with that gap, a film's efficiency would be 25.6%.", "Spin–orbit coupling, which is left out, narrows the least direct gap by 0.38 eV, and may move the onsets by as much. A solar cell's efficiency could be far from this one."]}, "run_times": {"this_property": ["HSE06 single point with band energies (12 atoms, 48 k-points, bands at 15 k-points): 46 s on 16 vCPUs (AMD EPYC).", "HSE06 single point (12 atoms, 48 k-points): 28 s on 16 vCPUs (AMD EPYC).", "r²SCAN+rVV10 single point with independent-particle optics (12 atoms, 120 k-points, 152 bands, k·p interpolation between the k-points): 41 s on 16 vCPUs (AMD EPYC).", "r²SCAN+rVV10 single point with independent-particle optics (12 atoms, 120 k-points, 1 k-point for the optics, 19 empty bands): 23 s on 16 vCPUs (AMD EPYC).", "Together these used 37 vCPU-minutes."]}}